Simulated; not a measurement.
{"formula": "In2Se3", "space_group": "Cc", "property": "point defect", "of": {"defect": "Se vacancy", "site": ["Se", "4a", 0.1249, 0.4243, 0.3517]}, "method": {"name": "DD-RSH-CAM supercell at one k-point, with the atoms held where r²SCAN+rVV10 left them after a search in PBEsol, and corrected for its size", "program": "VASP 6.6.1, with our DFT code for the band gap and the permittivities, and pydefect 0.10.1 for the correction", "known_error": "Seven anion vacancies' levels were 0.2 eV from measured ones on average."}, "notes": ["Charges from +2 to −2 were calculated, in a supercell of 50 atoms whose images lie 11.6 Å apart. There, at one mean-value k-point, away from Γ, VASP relaxed 16 defect structures with PBEsol, and then, with r²SCAN+rVV10, the best at each charge that the defect held. A relaxation stops, often at its first step in the second functional, once it is predicted to gain under 4 meV more in the first or 8 meV in the second, and that gain is counted. One that runs out of steps may have up to 50 meV left. The size correction (after Kumagai and Oba) uses a static permittivity of 9.7 to 13.5 by axis. Of two sites it is on the one that is lowest at a charge of +2, by 0.53 eV in PBEsol. Its other charges were started only there, and on another site its levels may differ.", "Only the nearest neighbours are listed, so longer bonds may be left out."], "caution": "The crystal's structure or ground state is in some doubt; see the notes after the results.", "values": {"host_band_gap_eV": 1.81, "stable_charges": [2, 0], "transition_levels": [{"charges": "+2/0", "above_valence_band_eV": 0.27, "below_conduction_band_eV": 1.55}]}, "structure": {"cell": {"a": 7.093, "b": 12.275, "c": 7.077, "beta": 109.23}, "sites": [["In", "4a", 0, 0.0847, 0], ["In", "4a", 0.0281, 0.2558, 0.5036], ["Se", "4a", 0.1249, 0.4243, 0.3517], ["Se", "4a", 0.138, 0.2669, 0.8956], ["Se", "4a", 0.1781, 0.0801, 0.3912]], "relaxed_in": "r²SCAN+rVV10", "starting_structure": "a calculated one from the Alexandria database"}, "ground_state": {"method": "r²SCAN+rVV10", "program": "our DFT code", "energy_above_hull_meV_per_atom": 9, "magnetic_order": "none"}, "repeats": [{"of": "the study of a defect in DD-RSH-CAM", "report": ["Our DFT code repeated one DD-RSH-CAM run for each charge that counts, on the structure that was picked from VASP's runs, with its own PAW files. Counting from the valence-band top, it has (+2/0) at 0.23 eV (0.27 eV). VASP's values are in brackets. The gap, the step from the supercell's k-point to the true valence-band top and the permittivity weren't repeated. Our DFT code's orbitals weren't examined, so VASP's runs decide which states count.", "VASP finds no acceptor level, and the states that our DFT code repeated give none."], "run_times": {"this_calculation": ["Our DFT code, DD-RSH-CAM single point, 6 runs (1 k-point): from 5.3 min (49 atoms) to 21 min (49 atoms, spin-polarised, charged cell) on 16 vCPUs (Intel Xeon), summing to 67 min.", "pydefect, finite-size charge corrections, 4 runs: 2 s each on 4 vCPUs (Intel Xeon), summing to 8 s.", "Our DFT code, r²SCAN+rVV10 single point with band energies (10 atoms, 4×4×4 k-mesh, bands at 26 k-points): 40 s on 4 vCPUs (Intel Xeon).", "Together these used 18 vCPU-hours."]}}], "notes_on_the_results": {"notes": ["VASP then ran DD-RSH-CAM on five of the defect's structures and on the perfect cell, with the atoms held. Those are the states that were stable in r²SCAN or might become so, and the hybrid hasn't tested any other charge. The valence-band top is the perfect cell's highest level, moved by r²SCAN's step from its k-point to the true top, and the gap of 1.8 eV is DD-RSH-CAM's by our DFT code. DD-RSH-CAM's share of exact exchange falls from 100% at short range to 14% at long range, which is the inverse of the crystal's electronic permittivity, and is half way between at 0.4 Å.", "As the Fermi level rises through the gap, the defect's charge goes from +2 to 0. (+2/0) lies 0.27 eV above the valence-band top and 1.55 eV below the conduction-band bottom. It takes more than one electron at once (negative U), and there the charge +1 lies 0.81 eV higher. No negative state was found to be stable in the gap (though the crossing (0/−1) lies only 0.31 eV inside the conduction band).", "Counting from the valence-band top, the study from r²SCAN+rVV10's energies, in HSE06's gap of 1.5 eV, has no level in the gap.", "At a charge of +2, one In atom nearby moves 1.0 Å away from the site, and then has 3 Se at 2.53 to 2.57 Å, while one other In atom moves 1.0 Å away from the site. At a charge of 0, its 2 nearest In (at first 2.52 Å away) move about 0.4 Å inwards.", "It didn't settle on every site, so a lower one may have been missed. That near the valence-band top, and at so high a charge, (+2/0) may not lie in the gap at all, given the error of the correction for the cell's size. Not every starting structure settled in the search for a distortion that traps an electron at a charge of +2, so a lower state at a charge of +1 may have been missed.", "The remaining notes are on the crystal's structure and ground state.", "The crystal lies 9 meV per atom above another structure of this formula, one built by analogy with a form of In₂S₃, in space group I4_1/amd.", "At its size, the gap in r²SCAN+rVV10 is typically 20 to 40% too narrow, by our tests, and can be under half the real one."]}, "run_times": {"this_property": ["Our DFT code, r²SCAN DFPT permittivity and Born charges with their ground state (10 atoms, 100 k-points, further k-points of its own for the field's response): 90 s on 16 vCPUs (AMD EPYC).", "Our DFT code, RPA@r²SCAN dielectric matrix at one q-point with its ground state (10 atoms, 3 k-points, 1,214 empty bands, 150 eV screening cutoff): 64 s on 16 vCPUs (Intel Xeon).", "Our DFT code, DD-RSH-CAM single point (10 atoms, 4×4×4 k-mesh): 4.2 min on 16 vCPUs (Intel Xeon).", "Our DFT code, r²SCAN single point, 2 runs (10 atoms): 14 s (36 k-points) and 36 s (135 k-points) on 4 vCPUs (AMD EPYC).", "Our DFT code, r²SCAN single point with band energies, 2 runs (10 atoms, 36 k-points): 15 s (bands at 5 k-points) and 38 s (bands at 64 k-points) on 4 vCPUs (AMD EPYC).", "Our DFT code, HSE06 single point (10 atoms, 4×4×4 k-mesh): 2.8 min on 16 vCPUs (AMD EPYC).", "Our DFT code, r²SCAN single point with band energies (10 atoms, 4×4×4 k-mesh, bands at 4 k-points): 24 s on 4 vCPUs (AMD EPYC).", "Our DFT code, r²SCAN DFPT Γ-point phonons, permittivity and Born charges with their ground state (10 atoms, 100 k-points, further k-points of its own for the field's response): 2.2 min on 16 vCPUs (AMD EPYC).", "pydefect, finite-size charge corrections, 25 runs: 2 to 4 s each on 4 vCPUs, summing to 72 s.", "Its runs, timed or not, include those on the perfect crystal, and the semilocal search for the defect's structures."]}}